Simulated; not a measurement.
{"material": "Pnma NiSi(011) on Cmmm Nb₅B₆(010)", "family": "joints between two conductors", "design": {"substrate": "Nb5B6", "film": "NiSi", "fit": 1}, "method": "One abrupt interface between two stoichiometric slabs in vacuum, at 0 K, with the film strained to the substrate. Indices are on the axes of each space group's standard setting. Each crystal was relaxed beforehand in r²SCAN+rVV10 in VASP. The learned potential PET-MAD ranked its faces and endings, and with D3 chose the arrangement, and but for magnetic metals and some other magnets set the film's thinning and inner displacements and each slab's far face, which DFT holds as they are. r²SCAN+rVV10 in our DFT code (PAW, 480 eV, dipole correction) relaxed up to 6 Å on each side of the interface, and the same atoms of each slab alone, for up to three pairs of endings. The values are those of the pair with the highest work of separation less the cost of its two cuts, which is the potential's less what the bare slabs gain in DFT.", "check_against_measurements": {"summary": "The works were compared with published values for 30 pairs. The 6 pairs of solid elements, whose values rest on estimated surface energies, were 0.27 J/m² off (root mean square), but the 24 of a metal on a carbide, nitride or boride, mostly measured as liquid drops and then raised by 28% (the median by which the solid metals' calculated surface energies exceed their liquids' measured surface tensions), were 1.3 J/m² too high on average, and their differences hardly beat predicting none (1.15 against 1.26 J/m²). The work functions of 41 faces, nearly all of elements, were 0.31 eV off, and 0.11 eV too low on average. Works between other compounds, and the distance, are unchecked. About a fifth of the library was added after this comparison: most of its magnets, ordered alloys and semimetals, every crystal of over 24 atoms, and those with Pr, Nd or a noble gas.", "properties": {"work of separation": {"bar": "missed, with an error in a change of 1.18 J/m², against a bar of 0.45 and 1.44 for predicting no change", "least_change_taken_as_resolved": "1.45 J/m²"}, "contact potential": {"bar": "missed, with an error in a change of 0.41 eV, against a bar of 0.30 and 0.82 for predicting no change", "least_change_taken_as_resolved": "0.45 eV"}}}, "warnings": ["Nothing tests how far the two crystals would react in time, or whether this interface could be grown. Other faces, endings or oxygen contents can give very different values."], "caution": "Some of these results are doubtful; see the notes after them.", "substrate": {"formula": "Nb5B6", "space_group": "Cmmm", "lattice_lengths_A": [3.152, 22.757, 3.299], "face": "(010)", "cells_in_the_ending": 1, "outer_planes_before_relaxing": "Nb, B at 0.7 Å, B at 1.8 Å, Nb at 2.5 Å", "on_the_relaxed_bare_face": "each element's outermost atom lies at a depth of 0.0 Å for Nb and 0.8 Å for B", "bare_work_function_eV": 4.09}, "film": {"formula": "NiSi", "space_group": "Pnma", "lattice_lengths_A": [5.109, 3.329, 5.567], "face": "(011)", "cells_in_the_ending": 1, "outer_planes_before_relaxing": "Si₂, Ni₂ at 0.8 Å, Ni₂ at 1.1 Å, Si₂ at 1.9 Å", "on_the_relaxed_bare_face": "each element's outermost atom lies at a depth of 0.0 Å for Si and 0.8 Å for Ni", "note": "The lattice lengths are the unstrained crystal's, and the bare levels the strained film's.", "bare_work_function_eV": 4.89}, "fit": "2 cells of NiSi(011) on 6 of Nb₅B₆(010), with [01-1] along [100], in 62.4 Å² and 212 atoms; the film is strained by −2.8% and −3.1% in the plane and +3.1% along its normal", "values": {"work_of_separation_J_per_m2": 4.54, "shortest_distance_across_A": 2.21, "contact_potential_eV": 0.8}, "standard_errors": {}, "definitions": {"work_of_separation_J_per_m2": "The energy to part the interface into two relaxed slabs, with the film still strained.", "shortest_distance_across_A": "The shortest distance between an atom of the substrate and one of the film.", "contact_potential_eV": "The film's work function less the substrate's, on the bare faces that join."}, "search": ["the learned potential PET-MAD, with D3's dispersion, relaxed 32 placings of 2 pairs of endings, and has a work of separation of 4.79 J/m² for this one", "Nb₅B₆ ends, before relaxing and in one cell of its face, in Nb, B at 0.7 Å, B at 1.8 Å, Nb at 2.5 Å", "NiSi ends, before relaxing and in one cell of its face, in Si₂, Ni₂ at 0.8 Å, Ni₂ at 1.1 Å, Si₂ at 1.9 Å"], "other_endings": ["in the same DFT with Nb₅B₆ ending in Nb, B at 0.7 Å, B at 1.7 Å, Nb at 2.6 Å, which ranks 0.26 J/m² behind: contact potential +0.81 eV and work of separation 4.29 J/m², with a bare work function of 4.08 eV for Nb₅B₆ and Si–B nearest across (its joined cell's furthest atom, of Si, moved 1.44 Å; less sure, for a rearranged joined cell)"], "bonding": "shortest distance across 2.21 Å (Si–B, the film's atom first); contacts within 1.17 times their covalent radii and 0.7 Å of both atoms' shortest: Si–B 3.2 per nm² at 2.21 Å, Si–Nb 22.4 per nm² at 2.52–2.85 Å, Ni–Nb 16.0 per nm² at 2.65–3.04 Å", "structure": {"cell_A": [[6.303, 0.0, 0.0], [0.0, 9.898, 0.0], [0.0, 0.0, 50.4]], "symbols": "Nb B B Nb B B Nb Nb B B Nb Nb B B Nb B B Nb Nb B B Nb Nb B B Nb B B Nb Nb B B Nb Nb B B Nb B B Nb Nb B B Nb Nb B B Nb B B Nb Nb B B Nb Nb B B Nb B B Nb Nb B B Nb Nb B B Nb B B Nb Nb B B Nb Nb B B Nb B B Nb Nb B B Nb Nb B B Nb B B Nb Nb B B Nb Nb B B Nb B B Nb Nb B B Nb Nb B B Nb B B Nb Nb B B Nb Nb B B Nb B B Nb Nb B B Nb Si Si Ni Ni Ni Ni Si Si Si Si Ni Ni Ni Ni Si Si Si Si Ni Ni Ni Ni Si Si Si Si Ni Ni Ni Ni Si Si Si Si Ni Ni Ni Ni Si Si Si Si Ni Ni Ni Ni Si Si Si Si Ni Ni Ni Ni Si Si Si Si Ni Ni Ni Ni Si Si Si Si Ni Ni Ni Ni Si Si Si Si Ni Ni Ni Ni Si Si", "substrate_atoms": 132, "positions_from_the_learned_potential_A": [[1.57, 9.9, 7.16], [6.3, 1.65, 7.87], [1.57, 1.65, 8.81], [6.3, 9.9, 9.71], [1.57, 1.65, 10.61], [3.15, 1.65, 11.56], [1.58, 0.0, 12.29], [0.0, 1.65, 14.12], [1.58, 0.0, 14.87], [3.15, 0.0, 15.9], [1.58, 1.65, 16.65], [0.0, 0.0, 18.47], [1.58, 1.65, 19.21], [0.0, 1.65, 20.17], [1.58, 0.0, 21.07], [3.15, 1.65, 21.98], [1.58, 1.65, 22.94], [0.0, 0.0, 23.65], [1.57, 1.66, 25.51], [0.0, 9.9, 26.25], [1.57, 9.89, 27.19], [0.01, 1.61, 28.1], [1.57, 3.3, 7.16], [6.3, 4.94, 7.87], [1.57, 4.95, 8.81], [6.3, 3.3, 9.71], [1.57, 4.95, 10.61], [3.15, 4.95, 11.56], [1.58, 3.3, 12.29], [0.0, 4.95, 14.12], [1.58, 3.3, 14.87], [3.15, 3.3, 15.9], [1.58, 4.95, 16.65], [0.0, 3.3, 18.47], [1.58, 4.95, 19.21], [0.0, 4.95, 20.17], [1.58, 3.3, 21.07], [3.15, 4.95, 21.98], [1.58, 4.95, 22.94], [0.0, 3.3, 23.66], [1.58, 4.93, 25.51], [6.3, 3.29, 26.31], [1.57, 3.29, 27.27], [0.0, 5.03, 27.99], [1.57, 6.6, 7.16], [6.3, 8.24, 7.87], [1.57, 8.25, 8.81], [6.3, 6.6, 9.71], [1.57, 8.25, 10.61], [3.15, 8.25, 11.56], [1.58, 6.6, 12.29], [0.0, 8.25, 14.12], [1.58, 6.6, 14.87], [3.15, 6.6, 15.9], [1.58, 8.25, 16.65], [0.0, 6.6, 18.47], [1.58, 8.25, 19.21], [0.0, 8.25, 20.17], [1.58, 6.6, 21.07], [3.15, 8.25, 21.98], [1.58, 8.25, 22.94], [0.0, 6.59, 23.66], [1.58, 8.25, 25.47], [0.01, 6.62, 26.22], [1.59, 6.61, 27.17], [0.02, 8.23, 28.02], [4.73, 9.9, 7.16], [3.15, 1.65, 7.87], [4.72, 1.65, 8.81], [3.15, 9.9, 9.71], [4.72, 1.65, 10.61], [6.3, 1.65, 11.56], [4.73, 0.0, 12.29], [3.15, 1.65, 14.12], [4.73, 0.0, 14.87], [6.3, 0.0, 15.9], [4.73, 1.65, 16.65], [3.15, 0.0, 18.47], [4.73, 1.65, 19.21], [3.15, 1.65, 20.17], [4.73, 0.0, 21.07], [6.3, 1.65, 21.98], [4.73, 1.65, 22.94], [3.16, 0.0, 23.66], [4.73, 1.67, 25.51], [3.16, 9.88, 26.22], [4.74, 9.89, 27.17], [3.16, 1.57, 27.99], [4.73, 3.3, 7.16], [3.15, 4.94, 7.87], [4.72, 4.95, 8.81], [3.15, 3.3, 9.71], [4.72, 4.95, 10.61], [6.3, 4.95, 11.56], [4.73, 3.3, 12.29], [3.15, 4.95, 14.12], [4.73, 3.3, 14.87], [6.3, 3.3, 15.9], [4.73, 4.95, 16.65], [3.15, 3.3, 18.47], [4.73, 4.95, 19.21], [3.15, 4.95, 20.17], [4.73, 3.3, 21.07], [6.3, 4.95, 21.98], [4.73, 4.95, 22.94], [3.15, 3.3, 23.66], [4.72, 4.94, 25.51], [3.15, 3.31, 26.31], [4.72, 3.31, 27.27], [3.16, 4.99, 28.1], [4.73, 6.6, 7.16], [3.15, 8.24, 7.87], [4.72, 8.25, 8.81], [3.15, 6.6, 9.71], [4.72, 8.25, 10.61], [6.3, 8.25, 11.56], [4.73, 6.6, 12.29], [3.15, 8.25, 14.12], [4.73, 6.6, 14.87], [6.3, 6.6, 15.9], [4.73, 8.25, 16.65], [3.15, 6.6, 18.47], [4.73, 8.25, 19.21], [3.15, 8.25, 20.17], [4.73, 6.6, 21.07], [6.3, 8.25, 21.98], [4.73, 8.25, 22.94], [3.15, 6.6, 23.65], [4.73, 8.25, 25.47], [3.15, 6.6, 26.25], [4.72, 6.61, 27.19], [3.17, 8.27, 28.03], [3.36, 6.21, 43.24], [0.2, 5.34, 43.24], [5.28, 7.06, 42.47], [2.12, 9.44, 42.48], [1.5, 6.93, 42.17], [4.66, 4.62, 42.17], [3.4, 7.89, 41.37], [0.25, 8.61, 41.37], [5.11, 6.12, 40.44], [1.96, 5.43, 40.44], [0.69, 7.08, 39.58], [3.84, 9.42, 39.58], [3.28, 6.96, 39.24], [0.13, 4.59, 39.24], [5.17, 7.89, 38.4], [2.02, 8.61, 38.4], [0.62, 6.13, 37.51], [3.77, 5.42, 37.51], [2.5, 7.07, 36.66], [5.65, 9.43, 36.67], [5.08, 6.96, 36.32], [1.93, 4.59, 36.31], [0.65, 7.89, 35.47], [3.81, 8.6, 35.47], [2.42, 6.16, 34.57], [5.6, 5.42, 34.58], [4.33, 7.1, 33.77], [1.18, 9.4, 33.77], [0.61, 6.96, 33.36], [3.76, 4.59, 33.4], [2.48, 7.87, 32.42], [5.64, 8.63, 32.42], [4.38, 6.17, 31.75], [1.27, 5.45, 31.63], [0.03, 7.14, 30.81], [3.18, 9.35, 30.81], [2.66, 6.88, 30.35], [5.66, 4.7, 30.51], [4.72, 6.73, 29.37], [1.56, 9.76, 29.37], [3.36, 1.26, 43.24], [0.2, 0.39, 43.24], [5.28, 2.11, 42.47], [2.12, 4.49, 42.48], [1.5, 1.98, 42.17], [4.66, 9.57, 42.17], [3.4, 2.94, 41.37], [0.25, 3.66, 41.37], [5.11, 1.17, 40.44], [1.96, 0.48, 40.44], [0.69, 2.13, 39.58], [3.84, 4.47, 39.58], [3.28, 2.01, 39.24], [0.13, 9.54, 39.24], [5.17, 2.94, 38.4], [2.02, 3.66, 38.4], [0.62, 1.18, 37.51], [3.77, 0.47, 37.51], [2.5, 2.12, 36.66], [5.65, 4.49, 36.67], [5.08, 2.01, 36.32], [1.93, 9.54, 36.31], [0.65, 2.94, 35.47], [3.81, 3.65, 35.47], [2.44, 1.18, 34.58], [5.58, 0.44, 34.57], [4.35, 2.12, 33.75], [1.2, 4.48, 33.75], [0.61, 2.0, 33.4], [3.76, 9.53, 33.37], [2.52, 2.9, 32.54], [5.67, 3.69, 32.54], [4.42, 1.15, 31.64], [1.23, 0.43, 31.75], [6.29, 2.19, 30.87], [3.14, 4.41, 30.87], [2.51, 1.9, 30.51], [5.81, 9.62, 30.35], [4.54, 2.98, 29.57], [1.39, 3.61, 29.57]], "relaxed_positions_A": [[1.57, 9.9, 7.16], [6.3, 1.65, 7.87], [1.57, 1.65, 8.81], [6.3, 9.9, 9.71], [1.57, 1.65, 10.61], [3.15, 1.65, 11.56], [1.58, 0.0, 12.29], [0.0, 1.65, 14.12], [1.58, 0.0, 14.87], [3.15, 0.0, 15.9], [1.58, 1.65, 16.65], [0.0, 0.0, 18.47], [1.58, 1.65, 19.21], [0.0, 1.65, 20.17], [1.58, 0.0, 21.07], [3.15, 1.65, 21.98], [1.58, 1.65, 22.94], [-0.0, 0.0, 23.66], [1.57, 1.65, 25.51], [-0.01, 9.9, 26.28], [1.56, 9.89, 27.2], [0.0, 1.63, 28.15], [1.57, 3.3, 7.16], [6.3, 4.94, 7.87], [1.57, 4.95, 8.81], [6.3, 3.3, 9.71], [1.57, 4.95, 10.61], [3.15, 4.95, 11.56], [1.58, 3.3, 12.29], [0.0, 4.95, 14.12], [1.58, 3.3, 14.87], [3.15, 3.3, 15.9], [1.58, 4.95, 16.65], [0.0, 3.3, 18.47], [1.58, 4.95, 19.21], [0.0, 4.95, 20.17], [1.58, 3.3, 21.07], [3.15, 4.95, 21.98], [1.58, 4.95, 22.94], [-0.0, 3.3, 23.67], [1.57, 4.94, 25.52], [6.3, 3.29, 26.31], [1.57, 3.28, 27.27], [-0.01, 5.01, 28.01], [1.57, 6.6, 7.16], [6.3, 8.24, 7.87], [1.57, 8.25, 8.81], [6.3, 6.6, 9.71], [1.57, 8.25, 10.61], [3.15, 8.25, 11.56], [1.58, 6.6, 12.29], [0.0, 8.25, 14.12], [1.58, 6.6, 14.87], [3.15, 6.6, 15.9], [1.58, 8.25, 16.65], [0.0, 6.6, 18.47], [1.58, 8.25, 19.21], [0.0, 8.25, 20.17], [1.58, 6.6, 21.07], [3.15, 8.25, 21.98], [1.58, 8.25, 22.94], [-0.0, 6.59, 23.66], [1.57, 8.25, 25.49], [0.0, 6.62, 26.24], [1.58, 6.6, 27.22], [-0.0, 8.23, 28.05], [4.73, 9.9, 7.16], [3.15, 1.65, 7.87], [4.72, 1.65, 8.81], [3.15, 9.9, 9.71], [4.72, 1.65, 10.61], [6.3, 1.65, 11.56], [4.73, 0.0, 12.29], [3.15, 1.65, 14.12], [4.73, 0.0, 14.87], [6.3, 0.0, 15.9], [4.73, 1.65, 16.65], [3.15, 0.0, 18.47], [4.73, 1.65, 19.21], [3.15, 1.65, 20.17], [4.73, 0.0, 21.07], [6.3, 1.65, 21.98], [4.73, 1.65, 22.94], [3.15, 0.0, 23.66], [4.73, 1.66, 25.52], [3.15, 9.88, 26.24], [4.73, 9.89, 27.22], [3.14, 1.59, 28.01], [4.73, 3.3, 7.16], [3.15, 4.94, 7.87], [4.72, 4.95, 8.81], [3.15, 3.3, 9.71], [4.72, 4.95, 10.61], [6.3, 4.95, 11.56], [4.73, 3.3, 12.29], [3.15, 4.95, 14.12], [4.73, 3.3, 14.87], [6.3, 3.3, 15.9], [4.73, 4.95, 16.65], [3.15, 3.3, 18.47], [4.73, 4.95, 19.21], [3.15, 4.95, 20.17], [4.73, 3.3, 21.07], [6.3, 4.95, 21.98], [4.73, 4.95, 22.94], [3.15, 3.3, 23.67], [4.72, 4.94, 25.51], [3.15, 3.31, 26.31], [4.72, 3.32, 27.27], [3.16, 4.97, 28.15], [4.73, 6.6, 7.16], [3.15, 8.24, 7.87], [4.72, 8.25, 8.81], [3.15, 6.6, 9.71], [4.72, 8.25, 10.61], [6.3, 8.25, 11.56], [4.73, 6.6, 12.29], [3.15, 8.25, 14.12], [4.73, 6.6, 14.87], [6.3, 6.6, 15.9], [4.73, 8.25, 16.65], [3.15, 6.6, 18.47], [4.73, 8.25, 19.21], [3.15, 8.25, 20.17], [4.73, 6.6, 21.07], [6.3, 8.25, 21.98], [4.73, 8.25, 22.94], [3.15, 6.6, 23.66], [4.72, 8.25, 25.49], [3.14, 6.6, 26.28], [4.71, 6.61, 27.2], [3.15, 8.26, 28.05], [3.47, 6.21, 43.32], [0.32, 5.34, 43.32], [5.39, 7.06, 42.55], [2.24, 9.44, 42.56], [1.62, 6.93, 42.25], [4.77, 4.62, 42.25], [3.52, 7.89, 41.46], [0.37, 8.61, 41.46], [5.23, 6.12, 40.52], [2.08, 5.43, 40.52], [0.81, 7.08, 39.66], [3.96, 9.42, 39.66], [3.4, 6.96, 39.32], [0.25, 4.59, 39.32], [5.28, 7.89, 38.48], [2.13, 8.61, 38.48], [0.74, 6.13, 37.59], [3.89, 5.42, 37.59], [2.62, 7.07, 36.75], [5.76, 9.43, 36.75], [5.19, 6.96, 36.4], [2.05, 4.59, 36.4], [0.77, 7.89, 35.55], [3.92, 8.6, 35.55], [2.48, 6.15, 34.64], [5.66, 5.42, 34.65], [4.38, 7.08, 33.84], [1.23, 9.41, 33.84], [0.67, 6.97, 33.42], [3.82, 4.59, 33.47], [2.55, 7.88, 32.5], [5.7, 8.62, 32.49], [4.35, 6.15, 31.8], [1.22, 5.43, 31.67], [-0.0, 7.11, 30.86], [3.15, 9.38, 30.86], [2.66, 6.9, 30.45], [5.59, 4.68, 30.55], [4.69, 6.74, 29.41], [1.54, 9.76, 29.41], [3.47, 1.26, 43.32], [0.32, 0.39, 43.32], [5.39, 2.11, 42.55], [2.24, 4.49, 42.56], [1.62, 1.98, 42.25], [4.77, 9.57, 42.25], [3.52, 2.94, 41.46], [0.37, 3.66, 41.46], [5.23, 1.17, 40.52], [2.08, 0.48, 40.52], [0.81, 2.13, 39.66], [3.96, 4.47, 39.66], [3.4, 2.01, 39.32], [0.25, 9.54, 39.32], [5.28, 2.94, 38.48], [2.13, 3.66, 38.48], [0.74, 1.18, 37.59], [3.89, 0.47, 37.59], [2.62, 2.12, 36.75], [5.76, 4.49, 36.75], [5.19, 2.01, 36.4], [2.05, 9.53, 36.4], [0.77, 2.94, 35.55], [3.92, 3.65, 35.55], [2.5, 1.18, 34.65], [5.64, 0.44, 34.64], [4.4, 2.1, 33.81], [1.25, 4.49, 33.81], [0.67, 2.01, 33.47], [3.82, 9.53, 33.42], [2.58, 2.9, 32.61], [5.73, 3.69, 32.61], [4.37, 1.16, 31.67], [1.2, 0.44, 31.8], [6.24, 2.19, 30.92], [3.08, 4.41, 30.92], [2.43, 1.91, 30.55], [5.81, 9.6, 30.45], [4.5, 2.95, 29.64], [1.35, 3.65, 29.64]], "largest_force_eV_per_A": 0.024}, "notes_on_the_results": {"warnings": ["The joined cell has rearranged, moving an atom of Si in NiSi by 1.3 Å, and another search could end elsewhere."]}, "run_times": ["structure search with the learned potential PET-MAD and D3 (212 atoms): 314 s on 16 vCPUs (AMD EPYC).", "r²SCAN+rVV10 relaxation of a slab in our DFT code, 5 runs (80 to 212 atoms): 91 to 920 s each on 16 vCPUs (AMD EPYC, Intel Xeon).", "r²SCAN+rVV10 single point of a slab in our DFT code, 2 runs (212 atoms): 394 to 568 s each on 60 vCPUs (AMD EPYC, Intel Xeon).", "r²SCAN+rVV10 single point of a slab in our DFT code, 3 runs (80 to 132 atoms): 82 to 206 s each on 16 vCPUs (AMD EPYC)."]}